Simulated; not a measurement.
{"formula": "InSe3", "space_group": "P1", "property": "point defect", "of": {"defect": "P on Se's site", "site": ["Se", "1a", 0.9793, 0.7258, 0.347]}, "method": {"name": "DD-RSH-CAM supercell at one k-point, with the atoms held where r²SCAN+rVV10 left them after a search in PBEsol, and corrected for its size", "program": "VASP 6.6.1, with our DFT code for the band gap and the permittivities, and pydefect 0.10.1 for the correction", "known_error": "Four deep acceptors' levels were 0.4 to 1.2 eV deeper than measured."}, "notes": ["VASP then ran DD-RSH-CAM on four of the defect's structures and on the perfect cell, with the atoms held. Those are the states that were stable in r²SCAN or might become so, and the hybrid hasn't tested any other charge. The valence-band top is the perfect cell's highest level, moved by r²SCAN's step from its k-point to the true top, and the gap of 1.6 eV is DD-RSH-CAM's by our DFT code. DD-RSH-CAM's share of exact exchange falls from 100% at short range to 12% at long range, which is the inverse of the crystal's electronic permittivity, and is half way between at 0.4 Å.", "Only the nearest neighbours are listed, so longer bonds may be left out."], "caution": "The crystal's structure or ground state is in some doubt; see the notes after the results.", "structure": {"cell": {"a": 4.102, "b": 7.622, "c": 8.078, "alpha": 67.22, "beta": 84, "gamma": 81}, "sites": [["In", "1a", 0, 0, 0], ["In", "1a", 0.4339, 0.4613, 0.7293], ["Se", "1a", 0.2597, 0.8247, 0.5396], ["Se", "1a", 0.4144, 0.5359, 0.2465], ["Se", "1a", 0.4706, 0.2672, 0.5252], ["Se", "1a", 0.5559, 0.9015, 0.8641], ["Se", "1a", 0.9059, 0.3609, 0.9621], ["Se", "1a", 0.9793, 0.7258, 0.347]], "relaxed_in": "r²SCAN+rVV10", "starting_structure": "a calculated one from the Alexandria database"}, "values": {"host_band_gap_eV": 1.59, "stable_charges": [1, -1], "transition_levels": [{"charges": "+1/-1", "above_valence_band_eV": 0.59, "below_conduction_band_eV": 1.0}]}, "ground_state": {"method": "r²SCAN+rVV10", "program": "our DFT code", "energy_above_hull_meV_per_atom": 85, "magnetic_order": "none"}, "notes_on_the_results": {"notes": ["Charges from +1 to −1 were calculated, in a supercell of 48 atoms whose images lie 10.9 Å apart. There, at one mean-value k-point, away from Γ, VASP relaxed 13 defect structures with PBEsol, and then, with r²SCAN+rVV10, the best at each charge that the defect held. A relaxation stops, often at its first step in the second functional, once it is predicted to gain under 4 meV more in the first or 8 meV in the second, and that gain is counted. One that runs out of steps may have up to 50 meV left. The size correction (after Kumagai and Oba) uses a static permittivity of 8.7 to 19.7 by axis. Of three sites it is on the one that is lowest at a charge of −1, by 0.88 and 0.90 eV in PBEsol. Its other charges were started only there, and on another site its levels may differ. Of the six sites that Se has, only three were calculated.", "As the Fermi level rises through the gap, the defect's charge goes from +1 to −1. (+1/−1) lies 0.59 eV above the valence-band top and 1.00 eV below the conduction-band bottom. It takes more than one electron at once (negative U), and there the charge 0 lies 0.22 eV higher.", "Counting from the valence-band top, the study from r²SCAN+rVV10's energies, in HSE06's gap of 1.4 eV, has (+1/−1) at 0.41 eV. That puts (+1/−1) 0.99 eV below HSE06's conduction-band bottom.", "At a charge of −1, it has 2 Se at 2.30 Å and 1 In at 2.58 Å, where Se had 2 Se at 2.40 to 2.42 Å and 1 In at 2.77 Å. At a charge of +1, it has 3 Se at 2.20 to 2.42 Å and 1 In at 2.67 Å, where Se had 2 Se at 2.40 to 2.42 Å and 1 In at 2.77 Å, and lies 0.3 Å off the site, and 2 Se atoms have moved 0.7 to 0.9 Å towards the defect's site.", "The remaining notes are on the crystal's structure and ground state.", "Another structure of this formula, one from Alexandria in space group P1 too but with its atoms arranged differently, lies 22 meV per atom below the crystal.", "At its size, the gap in r²SCAN+rVV10 is typically 20 to 40% too narrow, by our tests, and can be under half the real one."]}, "run_times": {"this_property": ["Our DFT code, r²SCAN DFPT permittivity and Born charges with their ground state (8 atoms, 96 k-points, further k-points of its own for the field's response): 89 s on 16 vCPUs (AMD EPYC).", "Our DFT code, RPA@r²SCAN dielectric matrix at one q-point with its ground state (8 atoms, 2 k-points, 958 empty bands, 150 eV screening cutoff): 24 s on 16 vCPUs (Intel Xeon).", "Our DFT code, DD-RSH-CAM single point (8 atoms, 72 k-points): 6.5 min on 16 vCPUs (Intel Xeon).", "Our DFT code, DD-RSH-CAM's screened stand-in single point with band energies (8 atoms, 72 k-points, bands at 5 k-points): 5.9 min on 16 vCPUs (Intel Xeon).", "Our DFT code, r²SCAN single point (8 atoms, 48 k-points): 16 s on 4 vCPUs (AMD EPYC).", "Our DFT code, r²SCAN single point (8 atoms, 180 k-points): 14 s on 16 vCPUs (AMD EPYC).", "Our DFT code, r²SCAN single point with band energies (8 atoms, 96 k-points, bands at 298 k-points): 22 s on 16 vCPUs (AMD EPYC).", "Our DFT code, r²SCAN single point with band energies (8 atoms, 96 k-points, bands at 22 k-points): 32 s on 4 vCPUs (AMD EPYC).", "Our DFT code, HSE06 single point with band energies (8 atoms, 72 k-points, bands at 5 k-points): 6.3 min on 16 vCPUs (Intel Xeon).", "Our DFT code, r²SCAN single point with band energies (8 atoms, 96 k-points, bands at 4 k-points): 28 s on 4 vCPUs (Intel Xeon).", "Our DFT code, r²SCAN DFPT Γ-point phonons, permittivity and Born charges with their ground state (8 atoms, 96 k-points, further k-points of its own for the field's response): 4.1 min on 16 vCPUs (Intel Xeon).", "pydefect, finite-size charge corrections, 25 runs: 2 to 4 s each on 4 vCPUs, summing to 59 s.", "Its runs, timed or not, include those on the perfect crystal, and the semilocal search for the defect's structures."]}}